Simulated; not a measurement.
{"formula": "Rb8Br5Cl3", "space_group": "R-3m", "property": "Bader charges", "method": {"name": "r²SCAN+rVV10, with Bader's analysis of the density", "program": "our DFT code", "known_error": "In our tests on over 100 crystals, our DFT code's and VASP's mean charges of an element differed by 0.01 e in the median, and by about 0.3 e at most, in perchlorates, where our DFT code's match a calculation with all the electrons."}, "notes": ["A Bader charge is not an oxidation state: in a salt it's usually smaller, and in an alloy it also counts how the atoms share the space.", "Our own script averages the atoms' charges, and gives any maximum of the density on a bond between two like atoms of a non-metal or metalloid to those atoms.", "The remaining notes are on the crystal's structure and ground state.", "The gap of a halide in r²SCAN+rVV10 is typically 25 to 35% too narrow, by our tests."], "structure": {"cell": {"a": 9.524, "c": 23.336}, "sites": [["Rb", "6c", 0, 0, 0.254], ["Rb", "18h", 0.1639, 0.8361, 0.5861], ["Br", "3a", 0, 0, 0], ["Br", "3b", 0, 0, 0.5], ["Br", "9d", 0.5, 0, 0.5], ["Cl", "9e", 0.5, 0, 0]], "relaxed_in": "r²SCAN+rVV10", "starting_structure": "a calculated one from the Alexandria database"}, "values": {"mean_charges_e": {"Rb": 0.84, "Br": -0.83, "Cl": -0.86}, "mean_basin_volumes_Å3": {"Rb": 29.4, "Br": 48.1, "Cl": 41.2}}, "ground_state": {"method": "r²SCAN+rVV10", "program": "our DFT code", "energy_above_hull_meV_per_atom": 8, "magnetic_order": "none"}, "run_times": {"this_property": ["Our DFT code, r²SCAN+rVV10 single point with Bader charges (16 atoms, 4×4×4 k-mesh): 34 s on 4 vCPUs (Intel Xeon)."]}}